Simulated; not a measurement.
{"formula": "SiH2", "space_group": "P2_1/m", "property": "spin–orbit splittings at the band edges", "method": {"name": "r²SCAN with spin–orbit coupling", "program": "dft", "known_error": "In our tests on 11 semiconductors with no atom heavier than tellurium, r²SCAN's split-off energies were typically 5% under the measured ones (in Carrier and Wei, arXiv:cond-mat/0403409), while its gaps are usually too narrow, and its spin splittings have had only one test against measurement (Sakano et al., arXiv:1205.3005)."}, "notes": ["The bands, and so the gap, were made self-consistent with spin–orbit coupling, with no atom moved.", "The crystal has an inversion, which with time reversal keeps every level twofold, so no band's spins are split.", "Coordinates of k are in the reciprocal axes of the conventional cell.", "The remaining notes are on the crystal's structure and ground state.", "In a crystal of molecules, the gap in r²SCAN+rVV10 was typically 35 to 45% narrower than by G₀W₀ in our tests."], "structure": {"cell": {"a": 4.654, "b": 12.96, "c": 6.692, "beta": 97.44}, "sites": [["Si", "2e", 0.0597, 0.25, 0.4308], ["Si", "4f", 0.1869, 0.6032, 0.7085], ["Si", "4f", 0.4555, 0.6591, 1.0117], ["H", "2e", 0.1004, 0.25, 0.6554], ["H", "2e", 0.3562, 0.25, 0.3669], ["H", "4f", -0.0191, 0.5185, 0.7385], ["H", "4f", 0.2395, 0.1221, 0.9792], ["H", "4f", 0.3383, 0.6179, 0.1926], ["H", "4f", 0.391, 0.5654, 0.5712]], "relaxed_in": "r²SCAN+rVV10", "starting_structure": "a calculated one from the Materials Project"}, "values": {"r²SCAN_gap_without_the_coupling_eV": 3.77, "r²SCAN_gap_with_the_coupling_eV": 3.77, "valence_top_at": "Γ", "conduction_bottom_at": "zone-boundary point k = (0, 0, 0.5)", "valence_spin_splitting_meV": 0, "valence_spin_splitting_coefficient_α_eV_Å": 0, "conduction_spin_splitting_meV": 0, "conduction_spin_splitting_coefficient_α_eV_Å": 0}, "ground_state": {"method": "r²SCAN+rVV10", "program": "dft", "energy_above_hull_meV_per_atom": 51, "magnetic_order": "none"}, "notes_on_the_results": {"notes": ["Without the coupling, neither edge is a threefold level that lies clear of the other bands, so no split-off energy is given."]}, "run_times": {"this_property": ["r²SCAN single point (30 atoms, 24 k-points): 8 s on 4 vCPUs (AMD EPYC).", "r²SCAN single point (30 atoms, 96 k-points): 8 s on 16 vCPUs (AMD EPYC).", "r²SCAN single point with band energies, 3 runs (30 atoms, 24 k-points): from 6 s (bands at 10 k-points) to 8 s (bands at 77 k-points) on 16 vCPUs (AMD EPYC), summing to 21 s.", "r²SCAN+SOC single point with band energies (30 atoms, 24 k-points, with a search for the band edges over many further k-points): 10 s on 16 vCPUs (AMD EPYC).", "Together these used 11 vCPU-minutes."]}}